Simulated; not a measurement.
{"formula": "Ge5SeS4", "space_group": "C2/m", "property": "band gap", "method": {"name": "HSE06, without phonons or spin–orbit coupling, but for the values that name the coupling", "program": "dft"}, "notes": ["The change that spin–orbit coupling makes to the gap is from HSE06 made self-consistent with it.", "Coordinates of k are in the reciprocal axes of the conventional cell."], "caution": "Some of these results are doubtful; see the notes after them.", "values": {"band_gap_eV": 0.14, "gap_type": "direct", "valence_top_at": "zone-boundary point k = (1, 0, −0.5)", "conduction_bottom_at": "zone-boundary point k = (1, 0, −0.5)", "least_direct_gap_eV": 0.14, "band_gap_with_spin_orbit_eV": 0.13, "least_direct_gap_with_spin_orbit_eV": 0.13}, "structure": {"cell": {"a": 12.755, "b": 3.851, "c": 9.456, "beta": 119.45}, "sites": [["Ge", "2a", 0, 0, 0], ["Ge", "4i", 0.2046, 0, 0.8021], ["Ge", "4i", 0.4024, 0, 0.614], ["Se", "2c", 0, 0, 0.5], ["S", "4i", 0.1998, 0, 0.2923], ["S", "4i", 0.4049, 0, 0.105]], "relaxed_in": "r²SCAN", "starting_structure": "a calculated one from the Alexandria database"}, "ground_state": {"method": "r²SCAN", "program": "dft", "energy_above_hull_meV_per_atom": 156, "band_gap_eV": 0.0, "magnetic_order": "none"}, "notes_on_the_results": {"notes": ["In so narrow a gap the coupling may have inverted the bands, which this calculation doesn't check.", "The remaining notes are on the crystal's structure and ground state.", "The ground state's bands, in r²SCAN, touch or overlap only slightly, and that functional can close a real gap."], "on_the_method": {"known_error": "In our tests on 27 semiconductors to which it gave under 1 eV, HSE06 missed the measured gap by 0.2 eV on average."}}, "run_times": {"this_property": ["HSE06 single point with band energies, 11 runs (10 atoms, bands at 5 k-points): from 18 s (36 k-points) to 49 s (108 k-points) on 16 vCPUs (AMD EPYC), summing to 5.2 min.", "r²SCAN+SOC single point with band energies (10 atoms, 81 k-points, with a search for the band edges over many further k-points): 13 s on 16 vCPUs (AMD EPYC).", "HSE06+SOC single point with band energies, 4 runs (10 atoms, 54 k-points): from 2.7 min (bands at 2 k-points) to 3.1 min (bands at 5 k-points) on 16 vCPUs (AMD EPYC), summing to 12 min.", "Together these used 4.6 vCPU-hours."]}}